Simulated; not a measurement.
{"title": "On bare wurtzite ZnO(10-10), one Zn atom takes 2 CF₃COO", "sort": "removal by an acid", "process": "A model of a step in thermal atomic layer etching. Materials and reagents are varied systematically, so this pair needn't be a known or workable etch.", "surface": "bare wurtzite ZnO(10-10). The reacting atom is one of the top Zn atoms, chosen for its low coordination. It starts with 3 O as neighbours.", "notation": "Each energy is that of its equation's right side less the left, so it's negative where energy is released. What isn't in square brackets is a gas.", "series": [{"series": "On oxides, a metal atom takes 2 CF₃COO", "what_changes": "the surface", "here": "bare wurtzite ZnO(10-10)"}, {"series": "On bare wurtzite ZnO(10-10), one Zn atom takes 2 of an anionic ligand", "what_changes": "the ligand", "here": "CF₃COO"}, {"series": "On bare wurtzite ZnO(10-10), one Zn atom takes one CF₃COO after another", "what_changes": "their number", "here": 2}, {"series": "On oxides, a metal atom takes as many CF₃COO as its valence", "what_changes": "the surface", "here": "bare wurtzite ZnO(10-10)"}], "method": {"slab": "The slab was cut from the bulk crystal, with 4 bilayers, of which the lowest 2 are held. Its back is bare and relaxed. For this record DFT relaxed all but the 64 held atoms of the slab's 128 (Zn₆₄O₆₄), in a periodic cell of 12.23 by 12.23 Å at 116° (1.34 nm²) that is 30 Å high.", "dft": "Plane-wave PAW DFT in our DFT code, with a cutoff of 570 eV (around which the plane waves fade out), the Γ point alone, Gaussian smearing of 0.02 eV and a dipole correction. Each gas is one molecule in a box, at the same cutoff. Structures were converged on r²SCAN+rVV10's own forces, to 0.03 eV/Å unless a doubt says otherwise, by our optimiser, in which a learned potential only chooses the next point. Each energy is then a single point with a search for lower electronic states, magnetic ones included. The values in HSE06-D3(BJ), rev-vdW-DF2, RPBE and ωB97M-V are such single points on r²SCAN+rVV10's structures, and not those methods' own minima or saddles. RPBE has no dispersion term, so can put a state that dispersion binds, as it does a large adsorbed molecule, far too high.", "search": "Each changed surface was searched with the potential PET-MAD-S 1.6, learned from r²SCAN without spin, with D3(BJ) added, in 432 to 480 relaxations from random starts, short hot dynamics, ligands placed anew, hops of anions and hops of protons. Only forms in which every ligand is whole and bonded to the reacting atom, and no other metal atom has moved by over 1.6 Å, were counted. Those counts include a deeper search, from new starts and with more moves of anions, for the surface with 1 CF₃COO on its Zn atom and 1 H on its O atoms, the surface with 2 CF₃COO on its Zn atom and 2 H on its O atoms and the surface without its Zn atom and with 2 H in its place. The vacancy was also searched without the limit on moves, which gained 0.1 eV at most. Molecules' shapes and spins were searched with the learned potential OrbMol-v2. DFT relaxed the lowest one or few of each, and its own lowest is given. A lower form may exist.", "crystal": "The bulk crystal is ZnO in the space group P6_3mc, relaxed in r²SCAN+rVV10, with a 7×7×4 mesh of k-points."}, "known_errors": ["This sort missed our check against whether acetylacetone etches oxide powders continuously, a little or not at all, which tests only an order. Over 9 cases, the energy of an atom's whole removal from one flat face in r²SCAN+rVV10 put 7 of 20 like pairs (35%) in the measured order, where the mark was 75% and chance gives 50%. So these energies alone don't tell which oxides an acid etches. No other acid was tested. Split afterwards, 4 of 6 pairs of one valence were right, but only 3 of the other 14. The likely reason is that these energies lack the entropy of the gas that is used up, and so favour a metal that takes more ligands.", "A search with twice the effort and another seed led DFT to a form of one of the changed surfaces over 0.1 eV lower in 11 of 46 repeated cases (by up to 1.33 eV). Those repeats were made without any deeper search. On halides, slabs with 1.5 to 2.1 times the atoms changed 12 cases' energies by 0.076 eV on average (2.1% of their mean size), and by at most 0.22. VASP, on the same structures and where it found the same total moments, changed 26 cases' energies by 0.035 eV on average (1.3% of their mean size), and by at most 0.18. A finer k-mesh changed 24 cases' energies by 0.007 eV on average (0.2% of their mean size), and by at most 0.08.", "With two or more ligands on the atom, one search alone can miss a far lower form. ", "Molecules and crystals passed our check of the changes between like cases, against measured or tabulated enthalpies, which include the vibrations that these energies lack. r²SCAN+rVV10's mean errors, with their shares of the enthalpies' mean size, were 0.17 eV (5%) for 19 sublimations of halides, 0.10 eV (9%) for 13 gaseous dimers and adducts, 0.31 eV (33%) for 9 gas reactions that each exchange two to four F for Cl (half of it from InF₃ alone) and 0.33 eV (35%) for 4 reactions that form gaseous acetylacetonates. In the first two groups its values mostly lie above the enthalpies. On r²SCAN+rVV10's structures the four shares were 4, 8, 50 and 52% in HSE06-D3(BJ); 11, 10, 39 and 46% in rev-vdW-DF2; 43, 42, 41 and 53% in RPBE; 4, 5, 35 and 24% in ωB97M-V.", "Energies are electronic ones, extrapolated to no smearing, with no zero-point, thermal or entropy terms and no spin–orbit coupling. They hold for this slab and coverage, and the slab's size wasn't varied for this case.", "These are differences between minima. No barrier was calculated, nor any decomposition of the ligands, and each gas is the one written molecule, though some would condense or form larger ones."], "values": [{"quantity": "energy to take up the last ligand from its acid", "definition": "[the surface with 1 CF₃COO on its Zn atom and 1 H on its O atoms] + CF₃COOH → [the surface with 2 CF₃COO on its Zn atom and 2 H on its O atoms]", "eV": {"r²SCAN+rVV10": -2.06, "HSE06-D3(BJ)": -1.89, "rev-vdW-DF2": -1.7, "RPBE": -0.75, "ωB97M-V": -2.09}, "agreement": "The 4 methods with dispersion agree on the sign, and span 0.39 eV, or 19% of r²SCAN+rVV10's value. RPBE, without dispersion, has the same sign as r²SCAN+rVV10."}, {"quantity": "energy for the atom to leave with its ligands", "definition": "[the surface with 2 CF₃COO on its Zn atom and 2 H on its O atoms] → [the surface without its Zn atom and with 2 H in its place] + Zn(CF₃COO)₂", "eV": {"r²SCAN+rVV10": 4.3, "HSE06-D3(BJ)": 4.18, "rev-vdW-DF2": 3.57, "RPBE": 1.84, "ωB97M-V": 4.31}, "agreement": "The 4 methods with dispersion agree on the sign, and span 0.74 eV, or 17% of r²SCAN+rVV10's value. RPBE, without dispersion, has the same sign as r²SCAN+rVV10."}, {"quantity": "energy of the whole removal from this site", "definition": "[the starting surface] + 2 CF₃COOH → [the surface without its Zn atom and with 2 H in its place] + Zn(CF₃COO)₂", "eV": {"r²SCAN+rVV10": -0.28, "HSE06-D3(BJ)": -0.19, "rev-vdW-DF2": -0.32, "RPBE": -0.54, "ωB97M-V": -0.35}, "agreement": "The 4 methods with dispersion agree on the sign, and span 0.16 eV, or 57% of r²SCAN+rVV10's value. RPBE, without dispersion, has the same sign as r²SCAN+rVV10."}, {"quantity": "energy of the whole removal from the bulk crystal", "definition": "[one Zn atom's share of the bulk crystal] + 2 CF₃COOH → Zn(CF₃COO)₂ + H₂O", "eV": {"r²SCAN+rVV10": 0.96, "HSE06-D3(BJ)": 0.96, "rev-vdW-DF2": 0.78, "RPBE": 0.22, "ωB97M-V": 0.91}, "agreement": "The 4 methods with dispersion agree on the sign, and span 0.18 eV, or 19% of r²SCAN+rVV10's value. RPBE, without dispersion, has the same sign as r²SCAN+rVV10."}], "notes": ["In the search for the surface with 2 CF₃COO on its Zn atom and 2 H on its O atoms, the learned potential met a form 0.66 eV below its own lowest, in which a ligand was no longer bonded to the reacting atom, and which DFT didn't calculate. That form was passed over, so the state may be metastable."], "states": {"about": "All of these are r²SCAN+rVV10's, unless a key names another method. An atom's number is its place in the cell, and a bonded neighbour is any atom within about 1.3 times the sum of the covalent radii. A slab's gap and edges are those of the whole thin slab at its k-points, surface states and underside included, so they aren't the material's own. Where a molecule has no bound empty level, its LUMO is a state of its box. The dipole is the whole cell's, and is positive where its positive end is on top. Numbers differ from state to state. Positions are those of the reacting atom, its ligands and their bonded neighbours, or of the atoms around a vacancy, with the vacuum along +z.", "each": [{"state": "the starting surface", "formula": "Zn₆₄O₆₄", "bonded_neighbours_Å": {"Zn115": "O123 1.84, O107 1.91, O110 1.91"}, "bonds_that_tie_it_to_the_surface_Å": {"Zn115": [1.84, 1.91, 1.91]}, "bader_charges_e": {"Zn115": 1.25}, "gap_eV": {"r²SCAN+rVV10": 1.26, "HSE06-D3(BJ)": 2.55}, "band_edges_from_the_vacuum_eV": {"r²SCAN+rVV10": {"highest_filled": -5.91, "lowest_empty": -4.65}, "HSE06-D3(BJ)": {"highest_filled": -6.72, "lowest_empty": -4.17}}, "dipole_e_Å": -0.02, "positions_Å": "O107 -3.77 9.94 14.35; O110 -5.47 7.20 14.35; Zn115 -3.92 8.13 14.97; O123 -2.39 7.18 15.32"}, {"state": "the surface with 1 CF₃COO on its Zn atom and 1 H on its O atoms", "formula": "Zn₆₄C₂HO₆₆F₃", "other_starts_relaxed_by_dft_lie_higher_by_eV": [0.07, 0.07, 0.45], "bonded_neighbours_Å": {"Zn115": "O107 1.92, O110 1.93, O129 1.95, O123 2.06", "H136": "O123 0.97"}, "bonds_that_tie_it_to_the_surface_Å": {"Zn115": [1.92, 1.93, 2.06]}, "ligands'_bonds_to_metal_atoms_Å": ["CF₃COO: O129–Zn115 1.95, O135–Zn116 1.99"], "rise_from_its_starting_place_Å": 0.32, "bader_charges_e": {"Zn115": 1.34, "O129": -1.25, "O135": -1.23, "sum over the ligands": -0.74}, "gap_eV": {"r²SCAN+rVV10": 1.29, "HSE06-D3(BJ)": 2.59}, "dipole_e_Å": -0.28}, {"state": "the surface with 2 CF₃COO on its Zn atom and 2 H on its O atoms", "formula": "Zn₆₄C₄H₂O₆₈F₆", "other_starts_relaxed_by_dft_lie_higher_by_eV": [0.12, 0.2, 0.25], "bonded_neighbours_Å": {"Zn115": "O110 1.98, O107 2.00, O130 2.06, O123 2.09, O144 2.16", "H129": "O128 0.98", "H137": "O123 0.97"}, "bonds_that_tie_it_to_the_surface_Å": {"Zn115": [1.98, 2.0, 2.09]}, "ligands'_bonds_to_metal_atoms_Å": ["CF₃COO: O130–Zn115 2.06, O136–Zn118 1.98", "CF₃COO: O138–Zn116 1.98, O144–Zn115 2.16"], "rise_from_its_starting_place_Å": 0.56, "bader_charges_e": {"Zn115": 1.37, "O130": -1.26, "O136": -1.22, "O138": -1.24, "O144": -1.26, "sum over the ligands": -1.53}, "gap_eV": {"r²SCAN+rVV10": 1.32, "HSE06-D3(BJ)": 2.62}, "band_edges_from_the_vacuum_eV": {"r²SCAN+rVV10": {"highest_filled": -6.58, "lowest_empty": -5.27}, "HSE06-D3(BJ)": {"highest_filled": -7.48, "lowest_empty": -4.87}}, "dipole_e_Å": -0.51, "positions_Å": "O107 -3.75 9.86 14.36; O110 -5.44 7.25 14.41; Zn115 -4.19 8.31 15.53; Zn116 -2.32 10.87 15.35; Zn118 -5.71 5.50 15.35; O123 -2.41 7.24 15.30; O128 -6.94 9.98 15.22; H129 -6.57 9.93 16.12; O130 -4.28 7.24 17.29; C131 -5.24 6.62 17.80; C132 -5.31 6.71 19.35; F133 -4.19 6.19 19.88; F134 -6.35 6.06 19.85; F135 -5.39 8.00 19.72; O136 -6.13 5.96 17.23; H137 -2.23 7.06 16.23; O138 -3.20 11.26 17.08; C139 -4.36 10.87 17.30; C140 -5.23 11.74 18.24; F141 -4.82 13.00 18.30; F142 -6.52 11.75 17.81; F143 -5.22 11.23 19.47; O144 -4.93 9.82 16.89"}, {"state": "CF₃COOH", "formula": "C₂HO₂F₃", "bonded_neighbours_Å": {"H1": "O2 0.97"}, "bader_charges_e": {"H1": 0.61, "O8": -1.18}}, {"state": "the surface without its Zn atom and with 2 H in its place", "formula": "Zn₆₃H₂O₆₄", "other_starts_relaxed_by_dft_lie_higher_by_eV": [0.09, 0.2], "bonded_neighbours_Å": {"H128": "O122 0.96", "H129": "O110 0.98", "O107": "Zn115 1.88, Zn104 1.93, Zn83 1.93", "O110": "H129 0.98, Zn117 1.96, Zn103 2.04, Zn86 2.06", "O122": "H128 0.96, Zn102 1.93, Zn99 1.94"}, "gap_eV": {"r²SCAN+rVV10": 1.29, "HSE06-D3(BJ)": 2.58}, "dipole_e_Å": 0.09, "positions_Å": "O107 -3.80 9.80 14.37; O110 -5.43 7.28 14.33; O122 -2.07 6.98 15.39; H128 -2.56 7.30 16.15; H129 -4.73 7.89 14.66"}, {"state": "Zn(CF₃COO)₂", "formula": "ZnC₄O₄F₆", "bonded_neighbours_Å": {"Zn1": "O2 2.02, O15 2.02, O8 2.02, O9 2.02, C3 2.31, C10 2.31"}, "bader_charges_e": {"Zn1": 1.35, "O2": -1.2, "O8": -1.19, "O9": -1.2, "O15": -1.2}, "homo_lumo_gap_eV": {"r²SCAN+rVV10": 5.85, "HSE06-D3(BJ)": 7.31}, "positions_Å": "Zn1 9.46 7.75 10.47; O2 9.28 8.34 12.39; C3 8.22 7.65 12.41; C4 7.42 7.60 13.72; F5 8.15 6.97 14.65; F6 6.27 6.95 13.57; F7 7.16 8.83 14.15; O8 7.81 7.02 11.40; O9 9.77 8.71 8.71; C10 10.67 7.85 8.51; C11 11.45 7.87 7.18; F12 10.91 6.96 6.35; F13 11.39 9.06 6.60; F14 12.73 7.55 7.38; O15 10.93 6.95 9.35"}, {"state": "H₂O", "formula": "H₂O", "bonded_neighbours_Å": {"H1": "O2 0.96"}, "bader_charges_e": {"H1": 0.57, "O2": -1.14}}]}, "run_times": ["r²SCAN+rVV10 relaxation in our DFT code, with the learned potential PET-MAD choosing the steps, 15 runs (128 to 144 atoms): 30 to 189 s each on 16 vCPUs (AMD EPYC, Intel Xeon).", "r²SCAN+rVV10 single point in our DFT code, with a search for lower electronic states, 15 runs (128 to 144 atoms): 63 to 128 s each on 16 vCPUs (AMD EPYC, Intel Xeon).", "search for low forms with the learned potential PET-MAD and D3(BJ), 6 runs (129 to 144 atoms): 796 to 3,109 s each on 16 vCPUs (AMD EPYC, Intel Xeon).", "search for low forms with the learned potential PET-MAD and D3(BJ), 3 runs (128 to 129 atoms): 1,437 to 2,413 s each on 32 vCPUs (AMD EPYC).", "rev-vdW-DF2 single point in our DFT code, with a search for lower electronic states, 5 runs (128 to 144 atoms): 40 to 91 s each on 16 vCPUs (AMD EPYC).", "RPBE single point in our DFT code, with a search for lower electronic states, 5 runs (128 to 144 atoms): 31 to 57 s each on 16 vCPUs (AMD EPYC).", "HSE06-D3(BJ) single point in our DFT code, with a search for lower electronic states, 3 runs (128 to 136 atoms): 13 to 17 s each on one H200.", "ωB97M-V single point in our DFT code, with a search for lower electronic states (128 atoms): 30 s on one H100.", "ωB97M-V single point in our DFT code, with a search for lower electronic states, 4 runs (129 to 144 atoms): 30 to 39 s each on one H200.", "HSE06-D3(BJ) single point in our DFT code, with a search for lower electronic states, 2 runs (129 to 144 atoms): 17 to 26 s each on one H100.", "search for a molecule's low forms with the learned potential OrbMol-v2, 3 runs (3 to 15 atoms): 8 to 22 s each on 8 vCPUs (AMD EPYC, Intel Xeon).", "r²SCAN+rVV10 relaxation of a molecule in our DFT code, with the learned potential OrbMol-v2 choosing the steps, 3 runs (3 to 15 atoms): 14 to 34 s each on 16 vCPUs (AMD EPYC).", "r²SCAN+rVV10 single point of a molecule in our DFT code, with a search for lower electronic states, 2 runs (3 to 8 atoms): 32 to 38 s each on 8 vCPUs (AMD EPYC).", "rev-vdW-DF2 single point of a molecule in our DFT code, with a search for lower electronic states, 2 runs (3 to 8 atoms): 18 to 27 s each on 8 vCPUs (AMD EPYC).", "RPBE single point of a molecule in our DFT code, with a search for lower electronic states, 2 runs (3 to 8 atoms): 11 to 14 s each on 8 vCPUs (AMD EPYC).", "HSE06-D3(BJ) single point of a molecule in our DFT code, with a search for lower electronic states, 2 runs (8 to 15 atoms): 14 to 15 s each on one H200.", "ωB97M-V single point of a molecule in our DFT code, with a search for lower electronic states, 2 runs (8 to 15 atoms): 19 s each on one H200.", "r²SCAN+rVV10 single point of a molecule in our DFT code, with a search for lower electronic states (15 atoms): 42 s on 16 vCPUs (AMD EPYC).", "rev-vdW-DF2 single point of a molecule in our DFT code, with a search for lower electronic states (15 atoms): 24 s on 16 vCPUs (AMD EPYC).", "RPBE single point of a molecule in our DFT code, with a search for lower electronic states (15 atoms): 23 s on 16 vCPUs (AMD EPYC).", "HSE06-D3(BJ) single point of a molecule in our DFT code, with a search for lower electronic states (3 atoms): 20 s on 8 vCPUs (AMD EPYC).", "ωB97M-V single point of a molecule in our DFT code, with a search for lower electronic states (3 atoms): 66 s on 8 vCPUs (AMD EPYC).", "r²SCAN+rVV10 single point of the bulk crystal in our DFT code, with a search for lower electronic states (4 atoms): 4 s on 16 vCPUs (AMD EPYC).", "rev-vdW-DF2 single point of the bulk crystal in our DFT code, with a search for lower electronic states (4 atoms): 4 s on 16 vCPUs (AMD EPYC).", "RPBE single point of the bulk crystal in our DFT code, with a search for lower electronic states (4 atoms): 4 s on 16 vCPUs (AMD EPYC).", "HSE06-D3(BJ) single point of the bulk crystal in our DFT code, with a search for lower electronic states (4 atoms): 14 s on one H200.", "ωB97M-V single point of the bulk crystal in our DFT code, with a search for lower electronic states (4 atoms): 14 s on one H100."]}